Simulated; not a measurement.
{"formula": "Rb2CaSnBr6", "space_group": "P2_1/c", "property": "orbital make-up of the electronic states", "method": {"name": "r²SCAN+rVV10, with Löwdin's projections of the states", "program": "our DFT code", "known_error": "In our tests on 61 crystals, our DFT code and VASP agreed within 0.05 eV on a centre and 1 point on a share nine times in ten, but another choice of orbitals often changes a share by 10 to 60% of itself, and typically moves a centre by 0.1 eV, or by 0.3 for an early metal's d and 0.7 for a metal's p."}, "notes": ["Our DFT code projects the states on free atoms' orbitals, made orthogonal by Löwdin's method, and our own script averages over energy, so counts and shares are approximate.", "A shell's centre is the mean energy of the middle 80% of its filled states, over all its element's atoms, and its marks are the means around their 10% and 90% points. Its count includes its share of the bonds, so a formally empty shell has one too.", "Energies are from the valence-band top, and states are counted down to −17 eV. A shell may have gaps between its marks, so its centre is a mean and needn't be a level. Weight in a distant band can pull a mark far out, and the centre too.", "The shares of the highest filled and the lowest empty state are means over any states that are degenerate with them. Those within 0.3 eV can differ, since a flatter band nearby can outweigh that state.", "The rest of the states lies in shells that aren't named, such as most elements' outer s, or in no orbital, as between the atoms. Most metals' empty p shells aren't projected on, so their neighbours' counts and shares take in part of that weight.", "The empty d shell of Ca is projected on for the shares, and not for the counts.", "The d shell of Ca is wide enough to take in part of the neighbours' states, so its weight in the filled states can be too high.", "These states are calculated without spin–orbit coupling, which would split Br 4p, Rb 4p and Sn 5p.", "The remaining notes are on the crystal's structure and ground state.", "The gap of a halide in r²SCAN+rVV10 is typically 25 to 35% too narrow, by our tests.", "With spin–orbit coupling a gap in r²SCAN+rVV10 is usually too narrow, so it needn't be nearer the real one than the gap without."], "values": {"filled_shells": {"Rb 4p": {"electrons_per_atom": 6.0, "centre_eV": -9.83, "lower_mark_eV": -9.9, "upper_mark_eV": -9.8}, "Sn 5s": {"electrons_per_atom": 2.0, "centre_eV": -4.68, "lower_mark_eV": -6.9, "upper_mark_eV": -0.1}, "Sn 5p": {"electrons_per_atom": 1.4, "centre_eV": null, "lower_mark_eV": null, "upper_mark_eV": -2.6}, "Br 4p": {"electrons_per_atom": 5.6, "centre_eV": -1.92, "lower_mark_eV": -3.1, "upper_mark_eV": -1.2}}, "shares_within_0.3_eV_of_the_valence_band_top_percent": {"Br 4p": 66, "Sn 5s": 28, "Ca 3d": 3, "the rest": 3}, "shares_within_0.3_eV_of_the_conduction_band_bottom_percent": {"Sn 5p": 61, "Ca 3d": 11, "Br 4p": 11, "the rest": 18}, "shares_of_the_highest_filled_state_percent": {"Br 4p": 69, "Sn 5s": 29, "the rest": 2}, "shares_of_the_lowest_empty_state_percent": {"Sn 5p": 61, "Ca 3d": 9, "Br 4p": 7, "the rest": 22}}, "structure": {"cell": {"a": 7.619, "b": 8.188, "c": 13.528, "beta": 124.04}, "sites": [["Rb", "4e", 0.2806, 0.0831, 0.7498], ["Ca", "2a", 0, 0, 0], ["Sn", "2d", 0.5, 0, 0.5], ["Br", "4e", 0.1492, 0.0176, 0.2465], ["Br", "4e", 0.2289, 0.6974, 0.0475], ["Br", "4e", 0.3583, 0.1893, 0.0473]], "relaxed_in": "r²SCAN+rVV10", "starting_structure": "a calculated one from the Alexandria database"}, "ground_state": {"method": "r²SCAN+rVV10", "program": "our DFT code", "energy_above_hull_meV_per_atom": 24, "magnetic_order": "none"}, "notes_on_the_results": {"notes": ["Part of Sn 5p lies far down, among the s bands, which pull its lower mark down to −14.1 eV, and can pull its centre too, which comes out at −4.34 eV, so neither is given as a value.", "The highest energy at which Rb 4p holds most of the states is −9.78 eV, and the next band begins 3.40 eV above that."]}, "run_times": {"this_property": ["Our DFT code, r²SCAN+rVV10 single point with density of states, 2 runs (20 atoms, 36 k-points, 280-point k-mesh for the density of states): 40 to 74 s each on 16 vCPUs.", "Of these, the runs added for the analysis of the shells (methods run: r²SCAN+rVV10) used 20 vCPU-minutes.", "Of these, the runs added for the analysis of the band edges (methods run: r²SCAN+rVV10) used 11 vCPU-minutes.", "A calculation may also rest on runs that weren't added for it."]}}